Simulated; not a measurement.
{"material": "amorphous Zn₄₄In₃₀Ga₁₅Al₁₁ oxide", "family": "amorphous oxide semiconductors", "design": {"base": "Zn", "second": "In", "second_percent": 30, "third": "Al", "third_percent": 11, "fourth": "Ga", "fourth_percent": 15}, "nominal_atomic_percent": {"Al": 4.82, "Ga": 6.58, "In": 13.16, "O": 56.14, "Zn": 19.3}, "method": "One cell of this glass, which learned potentials quenched from the melt and DFT then relaxed. One cell's values scatter about the glass's. Springs kept the hot anions from pairing. So fast a quench leaves more disorder than a real glass has, and the composition may really crystallise or unmix. VASP then calculated the cells in r²SCAN+rVV10 at one k-point, without spin. A cell counts as relaxed if no force is over 0.15 eV/Å. A learned potential proposes how the ions follow a strain or a field, and directions in which it slides are pinned. That can leave one cell's modulus a fifth too high. The moduli are Voigt's averages, an upper bound. Neighbours are counted within 1.32 times the cation's usual distance to its three nearest anions, and their means are over the cations. The mean bond length averages each kind of bond's median. The formation energy is from the elements' crystals and molecules, whose runs had their own cutoff and k-meshes, with no correction. The electrons' responses are plain r²SCAN's. ε∞ is from our DFT code, by perturbation theory on a 3×3×3 mesh, with the cells as VASP had relaxed them. The ions' part of κ is VASP's, with Born charges from a finite field at one k-point. The spectrum is VASP's, of independent electrons on a 3×3×3 mesh, with the empty bands raised by HSE06's shift. Tauc's line is fitted where α is 30,000 to 200,000 per cm, and no gap is given where it ends well below the cells' lowest transitions. The index is at 633 nm, from our DFT code's ε∞, with that spectrum's dispersion.", "check_against_measurements": {"summary": "Against measurements on dense films and bulk glasses of oxides and oxynitrides, this method's mean error, and its root-mean-square error in a change, were: density 1% low and 5% (45 cases); Young's modulus 18% low and 21% (29 cases); index 1% high and 3% (34 cases); dielectric constant κ 3% low and 37% (76 cases); Tauc gap 13% low and 23% (31 cases, and 1 with no value). Over amorphous materials of all sorts, they were 1% high and 2% for 50 bond lengths, and 1% high and 13% for 53 coordination numbers. No formation energy or thermal conductivity was compared. Those cases had ε∞ from VASP's finite field at one k-point, so the index and κ with our DFT code's ε∞ haven't been compared with measurements.", "properties": {"density": {"bar": "met", "least_change_taken_as_resolved": "12%"}, "Young's modulus": {"bar": "missed, with an error in a change of 21% (23% among films), against a bar of 11% and 64% for predicting no change", "least_change_taken_as_resolved": "26%"}, "refractive index": {"bar": "missed, with an error in a change of 4.1% among films, against a bar of 3.5% and 19% for predicting no change", "least_change_taken_as_resolved": "7%"}, "dielectric constant κ": {"bar": "missed, with an error in a change of 37% (45% among films), against a bar of 15% and 90% for predicting no change", "least_change_taken_as_resolved": "57%"}, "mean bond length": {"bar": "missed, with an error in a change of 2.7% among films, against a bar of 2% and 22% for predicting no change", "least_change_taken_as_resolved": "4%"}, "mean coordination number": {"bar": "missed, with an error in a change of 13% (15% among films), against a bar of 10% and 69% for predicting no change", "least_change_taken_as_resolved": "17%"}}}, "atoms_in_the_cell": {"Al": 5, "Ga": 6, "In": 13, "O": 55, "Zn": 19}, "density_g_per_cm3": 5.797, "youngs_modulus_gpa": 100.996, "mean_coordination": 4.651, "mean_bond_length_angstrom": 2.009, "formation_energy_ev_per_atom": -1.895, "static_dielectric_constant": 14.373, "refractive_index": 2.069, "bulk_modulus_gpa": 99.051, "shear_modulus_gpa": 37.967, "electronic_dielectric_constant": 4.077, "hse06_gap_between_levels_at_gamma_ev": 2.627, "failures": [], "structure_from_the_learned_potential": {"cubic_cell_side_angstrom": 10.633, "positions_angstrom": {"Al": [[4.41, 2.874, 4.25], [1.515, 9.032, 1.221], [6.813, 7.061, 0.031], [4.845, 1.012, 6.931], [5.073, 8.778, 5.935]], "Ga": [[9.763, 4.177, 1.885], [1.793, 4.802, 4.484], [2.0, 2.692, 2.139], [10.055, 3.038, 9.443], [4.889, 9.775, 0.811], [0.157, 0.699, 6.046]], "In": [[7.433, 4.292, 9.986], [9.96, 4.747, 6.802], [10.63, 9.629, 3.676], [8.768, 2.292, 4.099], [6.53, 10.605, 3.454], [3.041, 7.505, 9.911], [5.276, 5.874, 8.135], [2.52, 3.153, 6.965], [2.372, 9.799, 7.24], [5.373, 5.574, 4.973], [9.794, 6.833, 9.649], [7.039, 3.418, 6.757], [9.884, 10.222, 9.007]], "O": [[2.966, 2.224, 0.615], [5.905, 3.927, 8.557], [9.71, 8.297, 8.142], [3.478, 4.147, 5.184], [6.804, 8.904, 6.948], [9.482, 1.438, 10.144], [10.07, 5.562, 2.998], [8.743, 3.663, 8.294], [5.258, 7.515, 9.497], [6.366, 5.483, 0.725], [3.337, 9.226, 5.143], [6.167, 8.414, 1.22], [9.32, 6.6, 5.969], [7.98, 9.746, 9.874], [1.197, 3.02, 8.921], [4.826, 3.642, 2.584], [6.462, 1.43, 7.487], [4.644, 1.335, 5.239], [7.613, 0.802, 4.904], [10.409, 1.003, 4.278], [0.361, 5.644, 8.428], [5.909, 8.872, 4.351], [6.73, 5.632, 6.628], [4.559, 7.093, 6.326], [3.004, 5.641, 0.116], [0.901, 3.818, 5.794], [9.549, 4.434, 0.055], [2.247, 7.898, 8.052], [2.919, 1.952, 3.526], [8.734, 3.632, 5.586], [0.177, 2.65, 1.948], [9.157, 8.308, 3.162], [8.2, 3.324, 2.425], [5.977, 3.54, 4.908], [3.185, 9.082, 0.657], [5.379, 0.049, 9.949], [0.765, 7.731, 0.261], [6.478, 2.472, 0.171], [2.006, 4.494, 2.696], [9.451, 0.696, 7.253], [1.373, 10.501, 9.02], [6.928, 6.078, 3.581], [0.575, 9.456, 5.77], [3.25, 5.005, 7.912], [0.493, 10.354, 1.643], [3.779, 1.869, 8.106], [8.084, 0.249, 1.944], [8.586, 7.269, 0.687], [1.431, 8.261, 2.826], [4.522, 9.948, 7.248], [1.934, 1.097, 6.314], [4.999, 0.39, 2.162], [4.178, 6.521, 3.325], [7.619, 6.418, 9.105], [1.641, 6.516, 5.211]], "Zn": [[5.397, 2.101, 9.222], [5.823, 7.54, 2.924], [9.844, 1.093, 1.401], [8.717, 6.532, 4.115], [6.197, 9.341, 8.784], [3.064, 0.358, 4.498], [7.432, 0.803, 0.036], [2.256, 1.44, 9.648], [7.706, 0.04, 6.671], [7.871, 7.247, 7.201], [4.822, 2.18, 1.291], [10.439, 7.122, 1.983], [8.296, 9.029, 1.384], [0.119, 7.757, 6.573], [6.634, 4.484, 2.435], [3.666, 5.24, 1.892], [2.681, 6.486, 6.807], [2.786, 7.691, 4.064], [1.915, 4.812, 9.417]]}}, "structure_relaxed_by_dft": {"cubic_cell_side_angstrom": 10.609, "positions_angstrom": {"Al": [[4.4, 2.863, 4.233], [1.505, 9.001, 1.217], [6.794, 7.056, 0.04], [4.844, 1.004, 6.907], [5.063, 8.753, 5.926]], "Ga": [[9.762, 4.18, 1.879], [1.755, 4.792, 4.447], [2.007, 2.688, 2.111], [10.032, 3.021, 9.417], [4.872, 9.761, 0.817], [0.158, 0.721, 6.033]], "In": [[7.413, 4.283, 9.972], [9.939, 4.734, 6.78], [10.593, 9.605, 3.676], [8.751, 2.288, 4.073], [6.493, 0.002, 3.483], [3.011, 7.488, 9.873], [5.268, 5.868, 8.123], [2.515, 3.148, 6.939], [2.363, 9.777, 7.208], [5.358, 5.555, 4.965], [9.778, 6.799, 9.63], [7.029, 3.407, 6.744], [9.861, 10.187, 9.006]], "O": [[2.978, 2.223, 0.589], [5.885, 3.922, 8.547], [9.686, 8.274, 8.135], [3.462, 4.142, 5.157], [6.787, 8.883, 6.931], [9.441, 1.427, 10.122], [10.078, 5.54, 3.035], [8.715, 3.659, 8.272], [5.237, 7.517, 9.48], [6.335, 5.479, 0.73], [3.322, 9.201, 5.135], [6.162, 8.402, 1.216], [9.306, 6.587, 5.971], [7.958, 9.7, 9.876], [1.198, 2.998, 8.882], [4.818, 3.637, 2.583], [6.45, 1.425, 7.482], [4.66, 1.309, 5.203], [7.621, 0.802, 4.913], [10.399, 1.012, 4.251], [0.376, 5.628, 8.397], [5.895, 8.858, 4.348], [6.721, 5.613, 6.613], [4.548, 7.074, 6.314], [3.032, 5.622, 0.094], [0.889, 3.789, 5.77], [9.543, 4.451, 0.044], [2.226, 7.876, 8.008], [2.912, 1.949, 3.512], [8.716, 3.628, 5.558], [0.183, 2.642, 1.917], [9.108, 8.296, 3.171], [8.186, 3.328, 2.402], [5.966, 3.52, 4.896], [3.172, 9.057, 0.653], [5.363, 0.071, 9.928], [0.783, 7.69, 0.248], [6.475, 2.476, 0.18], [2.002, 4.495, 2.655], [9.44, 0.708, 7.262], [1.372, 10.463, 8.993], [6.914, 6.066, 3.586], [0.561, 9.443, 5.761], [3.254, 4.985, 7.887], [0.444, 10.3, 1.615], [3.776, 1.863, 8.072], [8.039, 0.268, 1.96], [8.58, 7.243, 0.702], [1.416, 8.244, 2.825], [4.512, 9.92, 7.237], [1.949, 1.101, 6.283], [4.971, 0.393, 2.177], [4.174, 6.508, 3.317], [7.593, 6.405, 9.097], [1.603, 6.506, 5.2]], "Zn": [[5.365, 2.112, 9.215], [5.823, 7.53, 2.918], [9.796, 1.092, 1.411], [8.696, 6.515, 4.129], [6.16, 9.319, 8.762], [3.049, 0.354, 4.481], [7.404, 0.797, 0.033], [2.266, 1.42, 9.615], [7.704, 0.034, 6.678], [7.863, 7.239, 7.191], [4.831, 2.179, 1.29], [10.379, 7.106, 1.986], [8.273, 9.019, 1.389], [0.146, 7.729, 6.573], [6.625, 4.482, 2.436], [3.68, 5.237, 1.87], [2.671, 6.451, 6.778], [2.776, 7.667, 4.056], [1.923, 4.779, 9.399]]}}, "run_times": ["r²SCAN response to a field in our DFT code, 4 runs (98 atoms): 25 to 32 s each on one H100."]}